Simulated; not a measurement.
{"formula": "Cu2V2O7", "space_group": "Fdd2", "property": "electronic permittivity and Born charges", "method": {"name": "HSE06 perturbation theory, with the ions held, on the structure from r²SCAN, in its magnetic order", "program": "dft", "known_error": "In our tests of HSE06 on 15 magnetic insulators, beside four in which it gave no value or didn't finish, the electronic permittivity was typically 6% from the measured one, and no crystal's mean error was much over 10%, except in two compounds of Eu, whose values were 20 and 51% too high."}, "notes": ["The indices and the reflectance, at normal incidence, hold well below the gap and above the vibrations, and the polarisability is by Clausius and Mossotti's relation. A single permittivity is a mean over directions, and the single index and the reflectance follow from the mean electronic permittivity. The principal indices are listed lowest first, and the birefringence is their spread.", "Tensors have x along a and y in the plane of a and b, and a Born tensor is that of the atom at its site's listed position, with a row for each direction of the field. An element's sites are numbered in the structure's order.", "The structure's stability wasn't tested in HSE06.", "The remaining notes are on the crystal's structure and ground state.", "A real form can lie above another if it is made at high pressure or temperature. DFT can also misrank two forms, as r²SCAN puts rutile above anatase, and hcp Co above bcc.", "r²SCAN can choose the wrong magnetic order, or give one to a crystal that really has none."], "caution": "Some of these results are doubtful; see the notes after them.", "structure": {"cell": {"a": 8.592, "b": 20.521, "c": 6.371}, "sites": [["Cu", "16b", 0.1185, 0.0851, 0], ["V", "16b", 0.0957, 0.3002, 0.7309], ["O", "8a", 0, 0, 0.3986], ["O", "16b", 0.0563, 0.248, 0.2714], ["O", "16b", 0.0586, 0.3563, 0.5279], ["O", "16b", 0.0988, 0.0883, 0.7035]], "relaxed_in": "r²SCAN", "starting_structure": "a measured one from the Crystallography Open Database"}, "values": {"electronic_permittivity": 4.29, "refractive_index": 2.07, "principal_refractive_indices": [2.01, 2.061, 2.14], "birefringence": 0.13, "reflectance_below_the_gap": 0.122, "electronic_polarisability_Å3_per_formula_unit": 17.5, "electronic_permittivity_tensor": [[4.04, 0, 0], [0, 4.25, 0], [0, 0, 4.58]], "born_charges_e": [{"site": "Cu", "mean": 2.45, "tensor": [[2.11, -0.72, -0.09], [-0.65, 2.35, 0.14], [-0.13, 0.23, 2.9]]}, {"site": "V", "mean": 4.63, "tensor": [[4.74, -0.86, 0.01], [-0.13, 4.65, 0.12], [0.49, -0.2, 4.49]]}, {"site": "O1", "mean": -2.44, "tensor": [[-4.23, -2.96, 0], [-2.33, -2.38, 0], [0, 0, -0.71]]}, {"site": "O2", "mean": -1.72, "tensor": [[-2.27, -1.35, -0.32], [-1.35, -2.18, -0.18], [-0.17, -0.1, -0.72]]}, {"site": "O3", "mean": -2.2, "tensor": [[-1.39, 0.75, -0.6], [0.74, -2.21, 1.25], [-0.29, 1.37, -3.0]]}, {"site": "O4", "mean": -1.94, "tensor": [[-1.07, 0.27, 0.39], [0.46, -1.42, -1.21], [0.71, -1.13, -3.31]]}]}, "measured": ["Measured on Cu2V2O7 (β, C2/c): refractive index 2.055 (at 589 nm)."], "ground_state": {"method": "r²SCAN", "program": "dft", "energy_above_hull_meV_per_atom": 8, "magnetic_order": "antiferromagnetic"}, "notes_on_the_results": {"notes": ["Where the gap without exact exchange is narrow or closed, as it is here, HSE06's electronic permittivity can be far off.", "The remaining notes are on the crystal's structure and ground state.", "The crystal lies 8 meV per atom above another structure of this formula, a measured one (COD 9009357) in space group C2/c.", "Without a U, the gap in r²SCAN of a compound with moments on an open d shell can be several times too narrow."]}, "run_times": {"this_property": ["HSE06 single point (22 atoms, 32 k-points, spin-polarised): 7.8 min on 16 vCPUs (AMD EPYC).", "HSE06 DFPT permittivity and Born charges with their ground state (22 atoms, 32 k-points, spin-polarised): 33 min on 16 vCPUs (AMD EPYC).", "Together these used 11 vCPU-hours."]}}